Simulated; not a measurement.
{"formula": "Ca5Si2O8(CO3)", "space_group": "P2_1/c", "property": "point defect", "of": {"defect": "interstitial Si"}, "method": {"name": "r²SCAN supercell at one k-point, searched from several starting structures in PBEsol, relaxed in VASP, given its energies by single points in our DFT code, corrected for its size, and set against HSE06's band edges", "program": "VASP 6.6.1 for the supercells' structures, with our DFT code for their energies, our DFT code for the band edges and the permittivity, and pydefect 0.10.1 for the correction", "known_error": "This sort of defect wasn't checked systematically, but donors' levels deeper than 0.1 eV were 0.4 eV from measured ones on average, and anion vacancies' 0.6 eV; formation energies were 0.5 eV off for Schottky and Frenkel pairs, nearly all in halides, and a like calculation of neutral oxygen vacancies was 0.8 eV off. All those tests but the oxygen vacancies' had VASP's energies for the supercells, and not our DFT code's. The cells weren't relaxed again in our DFT code, which would usually change the energies only slightly. A capture's relaxation and emission peak are more sensitive to that."}, "notes": ["Charges from +4 to 0 were calculated, in a supercell of 152 atoms whose images lie 12.4 Å apart. There, at one mean-value k-point, away from Γ, VASP relaxed 19 defect structures with PBEsol, and then, with r²SCAN, the best at each charge that the defect held. A relaxation stops, often at its first step in the second functional, once it is predicted to gain under 4 meV more in the first or 8 meV in the second, and that gain is counted. One that runs out of steps may have up to 50 meV left. The size correction (after Kumagai and Oba) uses a static permittivity of 8.6 to 11.8 by axis.", "The remaining notes are on the crystal's structure and ground state.", "The gap in r²SCAN is typically 20 to 30% too narrow, by our tests."], "caution": "Some of these results are doubtful; see the notes after them.", "values": {"host_band_gap_eV": 6.39, "stable_charges": [4, 2, 0], "further_charges_may_be_stable": true, "transition_levels": [{"charges": "+4/+2", "above_valence_band_eV": 2.14, "below_conduction_band_eV": 4.25}, {"charges": "+2/0", "above_valence_band_eV": 3.76, "below_conduction_band_eV": 2.63}], "formation_energy_with_fermi_level_at_valence_band_top_eV": {"+4": -4.17, "+3": -1.39, "+2": 0.11, "+1": 3.95, "0": 7.63}, "formation_energy_with_fermi_level_in_mid_gap_eV": 6.5, "growth_for_these_energies": {"favours_the_defect": "most", "chemical_potentials_from_elements_at_0_K_eV": {"Si": -4.17}, "in_equilibrium_with": ["elemental C", "solid Ca₂SiO₄ from the Materials Project", "solid Ca₈Si₅O₁₈ from the Materials Project"]}, "opposite_growth": {"chemical_potentials_from_elements_at_0_K_eV": {"Si": -8.25}, "in_equilibrium_with": ["O₂ gas at 1000 K and 1 bar", "solid CaCO₃ from the Materials Project", "solid CaO from the Materials Project"], "adds_to_formation_energy_eV": 4.09}, "capture_of_a_carrier": {"charge_before": 0, "captures": "hole", "zero_phonon_line_eV": 3.69, "relaxation_energy_eV": 1.77, "mean_phonon_energy_meV": null, "huang_rhys_factor": null, "classical_barrier_to_nonradiative_capture_eV": null, "emission_peak_if_radiative_eV": 1.92, "emission_width_at_300_K_eV": 0.86}}, "structure": {"cell": {"a": 14.145, "b": 6.687, "c": 10.456, "beta": 101.35}, "sites": [["Ca", "4e", 0.0445, 0.0608, 0.2602], ["Ca", "4e", 0.111, 0.7418, 0.0323], ["Ca", "4e", 0.3262, 0.0082, 0.1333], ["Ca", "4e", 0.3308, 0.0086, 0.5458], ["Ca", "4e", 0.4264, 0.6599, 0.3595], ["Si", "4e", 0.1044, 0.2497, 0.0266], ["Si", "4e", 0.4434, 0.223, 0.3666], ["C", "4e", 0.2196, 0.6994, 0.3114], ["O", "4e", 0.0305, 0.1617, 0.8991], ["O", "4e", 0.0337, 0.1523, 0.6162], ["O", "4e", 0.1288, 0.7181, 0.2924], ["O", "4e", 0.1653, 0.0686, 0.1095], ["O", "4e", 0.17, 0.0766, 0.4769], ["O", "4e", 0.2638, 0.6974, 0.2141], ["O", "4e", 0.2703, 0.688, 0.4289], ["O", "4e", 0.3887, 0.1667, 0.7349], ["O", "4e", 0.4031, 0.505, 0.8607], ["O", "4e", 0.418, 0.1641, 0.9948], ["O", "4e", 0.4406, 0.7415, 0.1265]], "relaxed_in": "r²SCAN", "starting_structure": "a measured one from the Crystallography Open Database"}, "ground_state": {"method": "r²SCAN", "program": "our DFT code", "energy_above_hull_meV_per_atom": 0, "magnetic_order": "none"}, "notes_on_the_results": {"notes": ["Aligned by the mean electrostatic potential, HSE06's valence-band top lies 0.78 eV below r²SCAN's, and its conduction-band bottom 0.29 eV above r²SCAN's, whose gap is 5.32 eV with the supercell's settings. Unless it is said below, a deep level stays put while those edges move, so its depth changes by that edge's shift.", "The formation energies and levels are from single points in our DFT code with r²SCAN, at the same k-point, on the structures that VASP relaxed: the perfect cell's and the defect's at charges of +4, +3, +2, +1 and 0. The elements' energies are our DFT code's too, as the chemical potentials are. The structures, the spins, the orbitals that decide which states count and the relaxation that follows a capture are VASP's. So are r²SCAN's own gap and band edges above, and the energy by which the perfect crystal traps a carrier, which therefore compares only roughly with the energies here.", "The level (+4/+2) takes more than one electron at once (negative U), and there the charge +3 lies 0.64 eV higher. The level (+2/0) takes more than one electron at once, but there the charge +1 lies 0.08 eV higher, so near that a negative U isn't shown.", "At a charge of +2, it has 3 O at 1.74 to 1.87 Å. At a charge of +4, it has 4 O at 1.57 to 1.72 Å, and 2 O atoms have moved 1.9 to 2.1 Å towards it. At a charge of 0, it has 2 O at 1.85 Å and 1 C at 2.00 Å, and one O atom has moved 0.9 Å towards it.", "From its element at 0 K, whatever else that would form, it costs 4.17 eV less.", "At a charge of 0 the defect can capture a hole from the valence-band top, which frees 3.69 eV. The atoms then rearrange, by 32.9 amu^½ Å in mass-weighted distance, and give 1.77 eV to phonons, so the emission peaks at 1.92 eV. Of that relaxation, 0.34 eV is the correction for the cell's size, mostly for the ions' polarisation beyond it. The motion and its forces are only those within the cell. An atom moves by 1.5 Å or more, so that distance is too long if a like site lies nearer. By the forces that set off that motion, the phonons' mean energy is 65 meV, and so the Huang–Rhys factor is 27. That makes the band 0.80 eV wide at half its height in the cold, and 0.86 eV at 300 K. The two states' parabolas cross 0.52 eV up, which is the classical barrier to capture without light. Any error in HSE06's gap passes into these energies. This capture is at the level (+1/0), 3.69 eV above the valence-band top and 2.71 eV below the conduction-band bottom. That isn't among the levels above, since the state at a charge of +1 misses being stable by 0.08 eV where it comes nearest. In that state, with one unpaired electron and 56% of the atoms' spin on one C and one Si, it has 3 O at 1.74 to 1.87 Å and 1 C at 1.90 Å. One pair of parabolas doesn't describe so long a move, so the phonons' energy, the Huang–Rhys factor and the barrier can't be trusted. The hole is taken from its band's edge, though by this method it first traps itself in this crystal, by 0.97 eV, which would lower the zero-phonon line by as much. In our tests in GaN, this method's emission peaks were 0.15 to 0.9 eV too low.", "No run was made at a negative charge, since the search stops where PBEsol shows no level of the defect's own for more electrons, so such a state isn't ruled out.", "O₂ is taken as no richer than at 1000 K and 1 bar, and all else is at 0 K. With the Fermi level less than 1.04 eV above the valence-band top its energy is below zero, so it would form until it had pushed the Fermi level back.", "The size correction reaches 2.5 eV, so the energy at a charge of +4 and +3 is less sure. Each charge's spin was chosen at a k-point that splits degenerate levels, and in PBEsol unless another came close there, so a higher one may be the true one. Only its likeliest places were calculated, so a lower one may have been missed. Only the nearest neighbours are listed, so longer bonds may be left out. HSE06 often makes so wide a gap too narrow, by a few tenths of an eV or, in the widest, by over 2 eV, so levels may lie further from one edge or both than is given, and one just inside the true gap may be missed. The edges' error also passes into the formation energies of charged states, and of those with a shallow or localised carrier."]}, "run_times": {"this_property": ["Our DFT code, r²SCAN single point (76 atoms, 12 k-points): 11 s on 16 vCPUs (AMD EPYC).", "Our DFT code, HSE06 single point with band energies (76 atoms, 9 k-points, bands at 1 k-point): 6.3 min on 32 vCPUs (AMD EPYC).", "Our DFT code, r²SCAN single point with band energies (76 atoms, 30 k-points, bands at 4 k-points): 28 s on 16 vCPUs (AMD EPYC).", "Our DFT code, r²SCAN DFPT Γ-point phonons, permittivity and Born charges with their ground state (76 atoms, 12 k-points, further k-points of its own for the field's response): 6.1 min on 16 vCPUs (AMD EPYC).", "pydefect, finite-size charge corrections, 21 runs: 2 to 3 s each on 4 vCPUs (AMD EPYC), summing to 45 s.", "Our DFT code, r²SCAN single point, 6 runs (1 k-point): from 81 s to 4.2 min (both of those: 153 atoms, charged cell) on 4 vCPUs (Intel Xeon), summing to 16 min.", "Its runs, timed or not, include those on the perfect crystal, and any on an element, but not those behind its hull of competing phases."]}}